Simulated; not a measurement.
{"formula": "NiCu2Zn", "space_group": "I-4m2", "property": "relaxed structure and formation energy", "method": {"name": "r²SCAN", "program": "dft", "known_error": "On alloys and other crystals with few anions or none in our tests, it missed measured formation enthalpies by 0.05 eV per atom and volumes by 1.5% on average. Its competing phases and elements may have used any of our builds. Put on one zero, their energies agreed within 0.13 meV per atom in nine of ten, but about one magnetic run in fifty ended in another state."}, "notes": ["A learned potential took the relaxation's first steps, and DFT finished it. No distortion of lower symmetry was looked for, except any that an order of spins or orbitals brings, so the crystal may be unstable against one.", "The hull is built from a list of measured and predicted phases of these elements, in the same method. Most of those were relaxed by a learned potential and then loosely by DFT, which in a few left the potential's cell as it was.", "In our tests the cohesive energies of 22 transition metals missed by 0.4 eV per atom on average, and a compound carries its elements' errors in proportion.", "The states at the Fermi level are averaged over about 0.1 eV.", "A label such as Cu1 counts that element's sites, in the structure's order.", "The formation energy is relative to ferromagnetic fcc Ni, fcc Cu and hcp Zn."], "values": {"formation_energy_eV_per_atom": -0.1, "energy_above_hull_meV_per_atom": 27, "cohesive_energy_eV_per_atom": 3.58, "band_gap_eV": 0.0, "states_at_fermi_level_per_eV_per_atom": 0.3, "unenhanced_sommerfeld_coefficient_mJ_per_K2_per_mol_of_atoms": 0.72, "density_g_per_cm3": 9.05, "volume_Å3_per_atom": 11.52, "magnetic_order": "none", "dimensions_of_bonding": 3, "is_polar": false, "nearest_neighbours_Å": {"Cu–Cu": 2.52, "Ni–Cu": 2.52, "Ni–Zn": 2.52}, "neighbours": {"Ni": "8 Cu (4 at 2.52 and 4 at 2.57 Å) and 4 Zn at 2.52 Å [cuboctahedron]", "Cu1": "4 Cu at 2.52 Å, 4 Zn at 2.52 Å and 4 Ni at 2.57 Å [cuboctahedron]", "Cu2": "4 Ni at 2.52 Å, 4 Cu at 2.52 Å and 4 Zn at 2.57 Å [cuboctahedron]", "Zn": "4 Ni at 2.52 Å and 8 Cu (4 at 2.52 and 4 at 2.57 Å) [cuboctahedron]"}, "shortest_distances_of_other_pairs_Å": {"Ni–Ni": 3.63, "Zn–Zn": 3.63}, "lowest_mixture_of_other_formulas": [{"formula": "NiZn", "space_group": "P4/mmm", "share_of_atoms": 0.5, "formation_energy_eV_per_atom": -0.254, "structure_is_from": "the Materials Project"}, {"formula": "Cu", "share_of_atoms": 0.5}], "energy_above_that_mixture_meV_per_atom": 27}, "measured": ["Measured on ZnCu2Ni (P4/mmm): volume 12.01 Å³/atom (diffraction)."], "structure": {"cell": {"a": 3.632, "c": 6.988}, "sites": [["Ni", "2a", 0, 0, 0], ["Cu", "2b", 0, 0, 0.5], ["Cu", "2c", 0, 0.5, 0.25], ["Zn", "2d", 0, 0.5, 0.75]], "relaxed_in": "r²SCAN", "before_relaxation": {"source": "a calculated one from the Alexandria database", "space_group": "I-4m2", "cell": {"a": 3.668, "c": 7.153}, "sites": [["Ni", "2a", 0, 0, 0], ["Cu", "2b", 0, 0, 0.5], ["Cu", "2c", 0, 0.5, 0.25], ["Zn", "2d", 0, 0.5, 0.75]]}}, "notes_on_the_results": {"notes": ["Another structure of this formula, a measured one (COD 2310325) in space group P4/mmm, lies 21 meV per atom below the crystal. That structure has a formation energy of −0.121 eV per atom and 11.5 Å³ per atom, and is listed with 4 atoms in its primitive cell. On its own mesh of k-points, that structure's gap is zero in r²SCAN.", "No lower state came from starting with parallel or opposed spins."]}, "run_times": {"relaxation_and_ground_state": ["The learned potential PET-OMat, first guess at the structure, which DFT may not use (4 atoms): 10 s on 4 vCPUs (AMD EPYC).", "r²SCAN single point, 9 runs: from 7 s (4 atoms, 800 k-points, light settings) to 25 s (8 atoms, 432 k-points, spin-polarised, light settings) on 4 vCPUs, summing to 1.8 min.", "r²SCAN single point (8 atoms, 500 k-points, spin-polarised, light settings): 15 s on 16 vCPUs (AMD EPYC).", "r²SCAN relaxation (4 atoms, 800 k-points, 6 steps): 14 s on 4 vCPUs (AMD EPYC).", "r²SCAN relaxation (4 atoms, 4,800 k-points, 4 steps): 10 s on 16 vCPUs (AMD EPYC).", "r²SCAN single point with band energies (4 atoms, 972 k-points, bands at 392 k-points): 14 s on 4 vCPUs (AMD EPYC).", "Together these used 16 vCPU-minutes."]}}